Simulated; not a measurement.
{"formula": "La15GdO24", "space_group": "C2", "property": "surface energy and band edges", "of": {"face": "(0 0 1)", "terminations": ["LaO3, with 2 La at 0.19 Å beneath it as cut", "La4O6, with LaO3 at 1.82 Å beneath it as cut"]}, "method": {"name": "r²SCAN on a slab, with HSE06 for the band edges that are marked so", "program": "dft", "known_error": "Magnets with a gap are untested, and on ten faces of other crystals ionisation energies were on average 0.8 eV too low in r²SCAN and 0.4 eV off in HSE06, and up to 1.7 and 1.1 too low."}, "notes": ["The slab was started in the crystal's magnetic order, and no other was tried at the face.", "The band edges are the crystal's own, and leave out the face's states in the gap, which either side may hold.", "The moments are sizes, for each element's outermost atoms, however deep those lie. Each is within a sphere whose radius is about 0.4 of its atom's shortest bond, so a change in that bond at the face changes the value by that alone.", "The cut breaks 13.2 La–O (2.41 to 2.52 Å) bonds per nm², for the two new faces together.", "The slab's two sides differ, so its energy and stress are their means, and any pair of numbers is in the order of the terminations.", "The slab's atoms weren't shaken in DFT, so any distortion that orders the orbitals at the face may have been missed. In our tests with a U on six faces whose ions have a choice of orbitals, shaking lowered two surface energies, by 12 and 23%.", "The slab is bare and stoichiometric. A learned potential (PET-OMat, with Tb for Gd) chose its cut and starting positions, from which r²SCAN relaxed it, with its middle held. A reconstruction may have been missed.", "The remaining notes are on the crystal's structure and ground state.", "The gap in r²SCAN is typically 20 to 30% too narrow, by our tests.", "r²SCAN can choose the wrong magnetic order, or give one to a crystal that really has none."], "caution": "Some of these results are doubtful; see the notes after them.", "structure": {"cell": {"a": 16.01, "b": 11.339, "c": 11.338, "beta": 134.86}, "sites": [["La", "2a", 0, 0.0005, 0], ["La", "2a", 0, 0.5, 0], ["La", "2b", 0, 0.5573, 0.5], ["La", "4c", 0.0006, 0.2776, 0.7494], ["La", "4c", 0.0019, 0.7813, 0.7497], ["La", "4c", 0.2198, 0.0301, 0.4716], ["La", "4c", 0.2222, 0.5286, 0.973], ["La", "4c", 0.2493, 0.2775, 0.7768], ["La", "4c", 0.2484, 0.7808, 0.7193], ["Gd", "2b", 0, 0.0606, 0.5], ["O", "4c", 0.0974, 0.9126, 0.4916], ["O", "4c", 0.1025, 0.1506, 0.2134], ["O", "4c", 0.1024, 0.4068, 0.7128], ["O", "4c", 0.1022, 0.6507, 0.9911], ["O", "4c", 0.1256, 0.1346, 0.769], ["O", "4c", 0.129, 0.4184, 0.2776], ["O", "4c", 0.1282, 0.6415, 0.4794], ["O", "4c", 0.1289, 0.9182, 0.9823], ["O", "4c", 0.1348, 0.1758, 0.5162], ["O", "4c", 0.1394, 0.3799, 0.0175], ["O", "4c", 0.1405, 0.6762, 0.7617], ["O", "4c", 0.14, 0.8804, 0.2638]], "relaxed_in": "r²SCAN", "starting_structure": "a guess, made by putting other elements into another crystal's structure, and relaxing or resizing it with learned potentials", "slab": {"atoms": 120, "thickness_A": 24.1, "surface_cell": {"a": 9.81, "b": 9.81, "gamma": 109.4}}}, "values": {"mean_surface_energy_J_per_m2": 0.92, "ionisation_energy_eV": [4.44, 4.41], "electron_affinity_eV": [0.53, 0.5], "ionisation_energy_hse06_eV": [5.09, 5.05], "electron_affinity_hse06_eV": [0.12, 0.09], "filled_surface_states_above_valence_top_eV": 0.29, "empty_surface_states_below_conduction_bottom_eV": 0.4, "mean_tensile_surface_stress_averaged_over_directions_N_per_m": 0.2, "outer_atoms_move_out_from_slab_middle_A": [{"O": -0.13, "La": -0.15}, {"La": -0.13, "O": {"least": -0.34, "greatest": -0.06}}], "moment_within_spheres_of_topmost_atoms_μB": [{"Gd": 6.85}, {"Gd": 6.86}], "their_moment_within_spheres_in_the_crystal_μB": [{"Gd": 6.87}, {"Gd": 6.87}]}, "ground_state": {"method": "r²SCAN", "program": "dft", "energy_above_hull_meV_per_atom": 5, "magnetic_order": "ferromagnetic", "kind_of_order_is_decided_in_this_method": false}, "notes_on_the_results": {"notes": ["The lowest of the face's empty states lies only 0.90 eV under the lower of the two vacuum levels. If it's on that side, it may reach well outside the face.", "Another cut of this face gives 0.94 J/m², as the mean of its two sides.", "The remaining notes are on the crystal's structure and ground state.", "The magnetic order is undecided, since the lowest states are too close to rank with confidence. The spins lie 9.8 Å or more apart and hardly couple, so they would be paramagnetic at all but the lowest temperatures."]}, "run_times": {"this_property": ["The learned potential PET-OMat, first guess at the structure, which DFT may not use (40 atoms): 8 s on 4 vCPUs (AMD EPYC).", "The learned potential PET-OMat, screening and relaxations of candidate slabs, 4 runs: from 94 s (at most 96 atoms, 1 face) to 9.7 min (at most 200 atoms, 7 faces) on 16 vCPUs (AMD EPYC), summing to 16 min.", "r²SCAN single point, 23 runs (spin-polarised): from 37 s (40 atoms, 3×3×3 k-mesh) to 12 min (240 atoms, 4 k-points, cell with vacuum) on 16 vCPUs (AMD EPYC), summing to 93 min.", "r²SCAN relaxation in a fixed cell, 10 runs (spin-polarised, cell with vacuum): from 2.1 min (80 atoms, 4 k-points, 5 steps) to 7.8 min (240 atoms, 1 k-point, 7 steps) on 16 vCPUs (AMD EPYC), summing to 38 min.", "r²SCAN single point with band energies (240 atoms, 4 k-points, bands at 14 k-points, spin-polarised, cell with vacuum): 13 min on 32 vCPUs (AMD EPYC).", "r²SCAN single point with band energies, 6 runs (spin-polarised): from 19 s (40 atoms, 2×2×2 k-mesh, bands at 1 k-point) to 13 min (120 atoms, 9 k-points, bands at 14 k-points, cell with vacuum) on 16 vCPUs (AMD EPYC), summing to 44 min.", "HSE06 single point (40 atoms, 2×2×2 k-mesh, spin-polarised): 58 s on 32 vCPUs (AMD EPYC).", "HSE06 single point, 5 runs (spin-polarised, cell with vacuum): from 6.9 min to 8.6 min (both of those: 80 atoms, 4 k-points) on 16 vCPUs (AMD EPYC), summing to 38 min.", "Together these used 69 vCPU-hours.", "These runs were for 5 cuts of its faces together."]}}